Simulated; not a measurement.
{"molecule": "TaCl4Br", "what": "How bromotetrachlorotantalum ionises, takes up an electron and breaks into ions, in the gas", "formula": "BrCl4Ta", "about": "Each species is calculated as one molecule in vacuum, in its lowest form found. Molecules are chosen to fill series, and some have never been made.", "series": ["The ions of MCl4Br, in the gas", "The ions of TaCl4X, in the gas", "The ions of TaClₙBr, in the gas", "The ions of TaCl₅₋ₙBrₙ, in the gas", "Ions by the loss of Cl from MCl4Br, in the gas", "Ions by the loss of Cl from TaCl4X, in the gas", "Ions by the loss of Cl from TaClₙBr, in the gas", "Ions by the loss of Cl from TaCl₅₋ₙBrₙ, in the gas", "Ions by the loss of Br from MCl4Br, in the gas", "Ions by the loss of X from TaCl4X, in the gas", "Ions by the loss of Br from TaClₙBr, in the gas", "Ions by the loss of Br from TaCl₅₋ₙBrₙ, in the gas"], "method": {"program": "PySCF 2.15.1, with density fitting. Our own code converges most of its orbitals, by direct minimisation, moves the atoms, and does some of its sums in a faster order.", "structures": "Relaxed in ωB97X-D3(BJ) and def2-TZVP (def2-SVP on C and H past 12 atoms), with core potentials beyond Kr, and with diffuse s and p functions for an anion. Differences of its forces gave the harmonic vibrations. Hirshfeld's charges and spins rest on spherical, spin-restricted Hartree–Fock atoms in their ground configurations, with fractional fillings.", "search": "A neutral's shapes, conformers and spins were searched with the learned potential OrbMol-v2, and then with DFT. Each ion was relaxed in its likely spins, first in def2-SVP, from the neutral's structure, from forms that the potential proposed and, with up to 8 atoms, from stretched and bent ones. It's the lowest form that any start reached, even if its bonds changed. Other isomers weren't searched for, and may lie lower.", "energies": "Differences of single points on those structures, with all electrons and scalar relativity (X2C), in x2c-TZVPPall with diffuse s, p and d functions (on H, x2c-TZVPall with a diffuse s). Each electronic state is the lowest found in ωB97X-D3(BJ), and the other methods start from it. Open shells are unrestricted, and so is a singlet where that was found to lower it. The main method is ωB97M-V, whose VV10 term is added after convergence, and B2GP-PLYP is a double hybrid. Each species has the spin that is lowest in ωB97M-V, unless all three other functionals put another lower. PBE0, and r²SCAN more so, tend to spread a hole or an extra electron too widely, which makes such ions too stable. An anion counts only if it holds its electron, in ωB97M-V and at its own structure, since the energy of one that doesn't depends on the basis.", "CCSD(T)": "On BHandHLYP's determinant of the same state, in x2c-QZVPPall with diffuse s to f functions (on H, x2c-TZVPPall with diffuse s and p). The empty orbitals are cut to the natural ones with fillings over about 10⁻⁴, and MP2 adds the rest. The valence is correlated, with the outer core of groups 1 to 12 and the filled d shell of groups 13 and 14. It isn't extrapolated to a complete basis.", "shared_terms": "Every method's value includes the same spin–orbit shift, from two-component X2C with Boettger's screening, in a split-valence basis, with 30% exact and 70% non-collinear Slater exchange, whose spin part is scaled where a transition metal's spin would otherwise change. In tests that scaling itself lowered a state by up to 0.14 eV (2% of an ionisation energy), and which states had it isn't recorded. The shift can also miss much of a degenerate level's lowering, which matters most in small radicals of heavy metals. Adiabatic values and thresholds are for 0 K, with the same unscaled zero-point energies. Vertical ones have none. An affinity is positive where the anion lies below the neutral.", "neutrals_whose_search_was_refined_in_PBE0-D3(BJ)_in_dft": ["TaCl4Br", "TaCl3Br", "TaCl4"]}, "checks_against_measurements": ["On 24 measured vertical ionisation energies of transition metals' compounds (d⁰ and d¹⁰ halides and oxides, metallocenes and two carbonyls), ωB97M-V is off by a mean of 0.22 eV (2.3%), which passes the limit of 5% that was set beforehand, as do its trends. It had no case like this one, so this counts as unchecked.", "On 23 measured adiabatic ionisation energies of transition metals' compounds (small oxides, carbonyls, Cp compounds and three monofluorides), ωB97M-V is off by a mean of 0.22 eV (2.9%), which passes the limit of 5% that was set beforehand, as do its trends. It had no case like this one, so this counts as unchecked.", "On 36 measured adiabatic electron affinities of transition metals' compounds (mostly oxides and carbonyls, with only two halides), ωB97M-V is off by a mean of 0.20 eV (9.8%), which passes the limit of 12% that was set beforehand, as do its trends. It had no case like this one, so this counts as unchecked.", "On 14 measured vertical detachment energies (two thirds of them of metal halides' closed-shell anions), ωB97M-V is off by a mean of 0.13 eV (2.7%), but that is too few to judge. It gave no value for 1 more. Its mean signed error is -2.0%, and its largest is 0.22 eV. Its differences between related molecules are 17% off, and 5 of the 5 that are clearly not zero have the right sign. The other methods' mean errors are PBE0-D3(BJ) 11.1% on 14, r²SCAN-D4 15.0% on 14, B2GP-PLYP-D3(BJ) 5.4% on 14, CCSD(T) 1.2% on 14.", "On 16 measured thresholds of dissociative ionisation (of halomethanes, three hydrides and three carbonyls), ωB97M-V is off by a mean of 0.25 eV (2.1%), which passes the limit of 3% that was set beforehand, as do its trends. It had no case like this one, so this counts as unchecked.", "Vertical affinities and the other thresholds have no check of their own."], "check_of_the_search": "120 of these molecules, of up to 25 atoms, were drawn at random and calculated again from other starts, with twice the search. Of 63 main-group ones, 59 kept their ionisation energies and adiabatic affinity within 0.05 eV (about 0.5% of an ionisation energy), and in 1 a value changed by over 0.2 eV or only one search found the ion. Of 57 with a transition metal, 54 kept their ionisation energies and adiabatic affinity within 0.05 eV (about 0.5% of an ionisation energy), and in none a value changed by over 0.2 eV or only one search found the ion.", "check_in_a_second_code": "Psi4 1.11 repeated ωB97M-V's single points for 56 small molecules drawn at random, from its own first guess and with no search for the electronic state. Of 99 adiabatic ionisation energies and affinities, 88 agree within 0.02 eV (about 0.2% of an ionisation energy, or 1% of an affinity), and 9 differ by over 0.1 eV. In 8 of those Psi4's total energies are the higher, as they would be if it stopped in a higher state. The median difference is 0.3 meV. ", "doubts": ["Some of these results are doubtful; see the notes after them."], "ionisation": {"vertical_ionisation_energy": {"eV": {"ωB97M-V": 10.79, "PBE0-D3(BJ)": 10.53, "r²SCAN-D4": 10.3, "B2GP-PLYP-D3(BJ)": 10.72, "CCSD(T)": 10.8}, "agreement": "They agree on its sign, and span 0.50 eV (5% of ωB97M-V's).", "of_which_eV": {"spin–orbit": -0.03}}, "adiabatic_ionisation_energy": {"eV": {"ωB97M-V": 9.78, "PBE0-D3(BJ)": 9.68, "r²SCAN-D4": 9.66, "B2GP-PLYP-D3(BJ)": 9.79, "CCSD(T)": 9.85}, "agreement": "They agree on its sign, and span 0.19 eV (2% of ωB97M-V's).", "of_which_eV": {"zero-point": 0.0, "spin–orbit": -0.02}}, "the_ion's_relaxation_from_the_neutral's_structure_in_ωB97M-V_eV": -1.01, "the_orbital_that_is_emptied_in_ωB97M-V": {"percent_on": {"Br 4p": 70, "Cl 3p": 30}, "rms_radius_Å": 2.1, "without_that_electron_it_is_a": "doublet"}}, "attachment": {"vertical_electron_affinity": {"eV": {"ωB97M-V": 2.52, "PBE0-D3(BJ)": 2.32, "r²SCAN-D4": 2.14, "B2GP-PLYP-D3(BJ)": 2.23, "CCSD(T)": 2.35}, "agreement": "They agree on its sign, and span 0.38 eV (15% of ωB97M-V's).", "of_which_eV": {"spin–orbit": 0.1}}, "adiabatic_electron_affinity": {"eV": {"ωB97M-V": 2.78, "PBE0-D3(BJ)": 2.53, "r²SCAN-D4": 2.38, "B2GP-PLYP-D3(BJ)": 2.48, "CCSD(T)": 2.63}, "agreement": "They agree on its sign, and span 0.40 eV (14% of ωB97M-V's).", "of_which_eV": {"zero-point": 0.02, "spin–orbit": 0.08}}, "anion's_vertical_detachment_energy": {"eV": {"ωB97M-V": 3.03, "PBE0-D3(BJ)": 2.79, "r²SCAN-D4": 2.59, "B2GP-PLYP-D3(BJ)": 2.69, "CCSD(T)": 2.82}, "agreement": "They agree on its sign, and span 0.44 eV (15% of ωB97M-V's).", "of_which_eV": {"spin–orbit": 0.09}}, "the_ion's_relaxation_from_the_neutral's_structure_in_ωB97M-V_eV": -0.26, "the_extra_electron's_orbital_in_the_relaxed_anion_in_ωB97M-V": {"percent_on": {"Ta 5d": 68, "Cl 3p": 18, "Br 4p": 7, "beyond the free atoms' filled and partly filled shells": 7}, "rms_radius_Å": 1.7, "without_that_electron_it_is_a": "singlet"}}, "breaking": {"a_threshold_is": "The least energy that an electron has to bring, for two parts at rest in their lowest forms. An ion can appear later than that, since no barrier or rate of breaking is calculated, and attachment happens only at the molecule's resonances, which aren't calculated either. A negative threshold means that the step gives out energy. To break a bond into neutrals or an ion pair, an electron usually has to excite the molecule first, which can take several eV more than the energy given. Only the breaks that are listed were calculated, and another, such as one within a ligand or the loss of H2 or HX, may need less.", "breaks": [{"parts": [{"species": "TaCl3Br", "name": "bromotrichlorotantalum", "spins": {"TaCl3Br": "doublet", "TaCl3Br⁺": "singlet", "TaCl3Br⁻": "triplet"}, "in_ωB97M-V_eV": {"adiabatic ionisation energy": 7.2, "adiabatic electron affinity": 2.01}}, {"species": "Cl", "name": "chlorine atom", "spins": {"Cl": "doublet", "Cl⁺": "triplet", "Cl⁻": "singlet"}, "in_ωB97M-V_eV": {"adiabatic ionisation energy": 12.99, "adiabatic electron affinity": 3.59}}], "thresholds": [{"bond dissociation energy at 0 K": "TaCl4Br → TaCl3Br + Cl", "eV": {"ωB97M-V": 3.49, "PBE0-D3(BJ)": 3.61, "r²SCAN-D4": 3.75, "B2GP-PLYP-D3(BJ)": 3.71, "CCSD(T)": 3.58}, "agreement": "They agree on its sign, and span 0.26 eV (7% of ωB97M-V's).", "of_which_eV": {"zero-point": -0.05, "spin–orbit": -0.08}}, {"dissociative ionisation": "e⁻ + TaCl4Br → TaCl3Br⁺ + Cl + 2 e⁻", "eV": {"ωB97M-V": 10.7, "PBE0-D3(BJ)": 10.68, "r²SCAN-D4": 10.7, "B2GP-PLYP-D3(BJ)": 10.65, "CCSD(T)": 10.64}, "agreement": "They agree on its sign, and span 0.06 eV (1% of ωB97M-V's).", "of_which_eV": {"zero-point": -0.03, "spin–orbit": -0.06}, "dissociation_energy_of_TaCl4Br⁺_into_these_in_ωB97M-V_eV": 0.91}, {"dissociative ionisation": "e⁻ + TaCl4Br → TaCl3Br + Cl⁺ + 2 e⁻", "eV": {"ωB97M-V": 16.48, "PBE0-D3(BJ)": 16.59, "r²SCAN-D4": 16.78, "B2GP-PLYP-D3(BJ)": 16.6, "CCSD(T)": 16.48}, "agreement": "They agree on its sign, and span 0.30 eV (2% of ωB97M-V's).", "of_which_eV": {"zero-point": -0.05, "spin–orbit": -0.05}, "dissociation_energy_of_TaCl4Br⁺_into_these_in_ωB97M-V_eV": 6.69}, {"dissociative attachment": "e⁻ + TaCl4Br → TaCl3Br⁻ + Cl", "eV": {"ωB97M-V": 1.49, "PBE0-D3(BJ)": 1.75, "r²SCAN-D4": 1.97, "B2GP-PLYP-D3(BJ)": 1.9, "CCSD(T)": 1.67}, "agreement": "They agree on its sign, and span 0.48 eV (32% of ωB97M-V's).", "of_which_eV": {"zero-point": -0.08, "spin–orbit": -0.1}, "dissociation_energy_of_TaCl4Br⁻_into_these_in_ωB97M-V_eV": 4.26}, {"dissociative attachment": "e⁻ + TaCl4Br → TaCl3Br + Cl⁻", "eV": {"ωB97M-V": -0.09, "PBE0-D3(BJ)": 0.09, "r²SCAN-D4": 0.18, "B2GP-PLYP-D3(BJ)": 0.2, "CCSD(T)": 0.05}, "agreement": "They disagree on its sign, and span 0.29 eV (322% of ωB97M-V's).", "of_which_eV": {"zero-point": -0.05, "spin–orbit": -0.04}, "dissociation_energy_of_TaCl4Br⁻_into_these_in_ωB97M-V_eV": 2.68}, {"ion pair": "e⁻ + TaCl4Br → TaCl3Br⁺ + Cl⁻ + e⁻", "eV": {"ωB97M-V": 7.11, "PBE0-D3(BJ)": 7.16, "r²SCAN-D4": 7.13, "B2GP-PLYP-D3(BJ)": 7.14, "CCSD(T)": 7.12}, "agreement": "They agree on its sign, and span 0.05 eV (1% of ωB97M-V's).", "of_which_eV": {"zero-point": -0.03, "spin–orbit": -0.02}}]}, {"parts": [{"species": "TaCl4", "name": "tantalum tetrachloride", "spins": {"TaCl4": "doublet", "TaCl4⁺": "singlet", "TaCl4⁻": "triplet"}, "in_ωB97M-V_eV": {"adiabatic ionisation energy": 7.26, "adiabatic electron affinity": 1.92}}, {"species": "Br", "name": "bromine atom", "spins": {"Br": "doublet", "Br⁺": "triplet", "Br⁻": "singlet"}, "in_ωB97M-V_eV": {"adiabatic ionisation energy": 11.71, "adiabatic electron affinity": 3.23}}], "thresholds": [{"bond dissociation energy at 0 K": "TaCl4Br → TaCl4 + Br", "eV": {"ωB97M-V": 2.74, "PBE0-D3(BJ)": 2.97, "r²SCAN-D4": 3.11, "B2GP-PLYP-D3(BJ)": 3.11, "CCSD(T)": 2.91}, "agreement": "They agree on its sign, and span 0.37 eV (14% of ωB97M-V's).", "of_which_eV": {"zero-point": -0.04, "spin–orbit": -0.18}}, {"dissociative ionisation": "e⁻ + TaCl4Br → TaCl4⁺ + Br + 2 e⁻", "eV": {"ωB97M-V": 10.0, "PBE0-D3(BJ)": 10.11, "r²SCAN-D4": 10.13, "B2GP-PLYP-D3(BJ)": 10.13, "CCSD(T)": 10.05}, "agreement": "They agree on its sign, and span 0.13 eV (1% of ωB97M-V's).", "of_which_eV": {"zero-point": -0.01, "spin–orbit": -0.16}, "dissociation_energy_of_TaCl4Br⁺_into_these_in_ωB97M-V_eV": 0.22}, {"dissociative ionisation": "e⁻ + TaCl4Br → TaCl4 + Br⁺ + 2 e⁻", "eV": {"ωB97M-V": 14.45, "PBE0-D3(BJ)": 14.72, "r²SCAN-D4": 14.92, "B2GP-PLYP-D3(BJ)": 14.78, "CCSD(T)": 14.59}, "agreement": "They agree on its sign, and span 0.47 eV (3% of ωB97M-V's).", "of_which_eV": {"zero-point": -0.04, "spin–orbit": -0.23}, "dissociation_energy_of_TaCl4Br⁺_into_these_in_ωB97M-V_eV": 4.67}, {"dissociative attachment": "e⁻ + TaCl4Br → TaCl4⁻ + Br", "eV": {"ωB97M-V": 0.82, "PBE0-D3(BJ)": 1.18, "r²SCAN-D4": 1.41, "B2GP-PLYP-D3(BJ)": 1.36, "CCSD(T)": 1.09}, "agreement": "They agree on its sign, and span 0.59 eV (72% of ωB97M-V's).", "of_which_eV": {"zero-point": -0.07, "spin–orbit": -0.2}, "dissociation_energy_of_TaCl4Br⁻_into_these_in_ωB97M-V_eV": 3.6}, {"dissociative attachment": "e⁻ + TaCl4Br → TaCl4 + Br⁻", "eV": {"ωB97M-V": -0.49, "PBE0-D3(BJ)": -0.29, "r²SCAN-D4": -0.22, "B2GP-PLYP-D3(BJ)": -0.13, "CCSD(T)": -0.35}, "agreement": "They agree on its sign, and span 0.36 eV (73% of ωB97M-V's).", "of_which_eV": {"zero-point": -0.04, "spin–orbit": -0.03}, "dissociation_energy_of_TaCl4Br⁻_into_these_in_ωB97M-V_eV": 2.29}, {"ion pair": "e⁻ + TaCl4Br → TaCl4⁺ + Br⁻ + e⁻", "eV": {"ωB97M-V": 6.77, "PBE0-D3(BJ)": 6.84, "r²SCAN-D4": 6.8, "B2GP-PLYP-D3(BJ)": 6.9, "CCSD(T)": 6.79}, "agreement": "They agree on its sign, and span 0.13 eV (2% of ωB97M-V's).", "of_which_eV": {"zero-point": -0.01, "spin–orbit": -0.01}}]}], "notes": ["In ωB97M-V the lowest dissociative ionisation here is e⁻ + TaCl4Br → TaCl4⁺ + Br + 2 e⁻, at 10.00 eV. It's the lowest in the other methods too.", "In ωB97M-V the lowest dissociative attachment here is e⁻ + TaCl4Br → TaCl4 + Br⁻, at -0.49 eV. It's the lowest in the other methods too."]}, "structures": [{"species": "TaCl4Br", "spin": "singlet", "in_ωB97X-D3(BJ)": {"parts": [{"part": "Ta", "count": 1, "Hirshfeld_charge_e": 0.58}, {"part": "Cl", "count": 2, "distances_Å": {"Ta–Cl": 2.311}, "Hirshfeld_charge_e": -0.16}, {"part": "Cl", "count": 2, "distances_Å": {"Ta–Cl": 2.268}, "Hirshfeld_charge_e": -0.1}, {"part": "Br", "count": 1, "distances_Å": {"Ta–Br": 2.415}, "Hirshfeld_charge_e": -0.07}], "angles_degrees": {"Br–Ta–Cl": [90, 120], "Cl–Ta–Cl": [90, 121, 180]}, "zero_point_energy_eV": 0.17, "harmonic_wavenumbers_cm⁻¹": "52 59 133 136 138 177 188 277 360 384 420 423", "atoms_Å": "Ta 0.000 0.000 0.000; Cl 1.454 1.794 -0.083; Cl 1.295 -0.973 1.587; Cl -1.445 -1.802 0.083; Cl 0.367 -0.395 -2.202; Br -1.793 1.476 0.663"}}, {"species": "TaCl4Br⁺", "spin": "doublet", "⟨S²⟩_in_ωB97M-V": 0.76, "starts_relaxed": {"by the learned potential": 21, "by DFT": 10}, "in_ωB97X-D3(BJ)": {"parts": [{"part": "Ta", "count": 1, "Hirshfeld_charge_e": 0.65, "Hirshfeld_spin": 0.01}, {"part": "Cl", "count": 2, "distances_Å": {"Ta–Cl": 2.21}, "Hirshfeld_charge_e": 0.04, "Hirshfeld_spin": 0.0}, {"part": "Cl", "count": 1, "distances_Å": {"Ta–Cl": 2.222}, "Hirshfeld_charge_e": 0.02, "Hirshfeld_spin": 0.0}, {"part": "Cl", "count": 1, "distances_Å": {"Ta–Cl": 2.335}, "Hirshfeld_charge_e": 0.06, "Hirshfeld_spin": 0.32}, {"part": "Br", "count": 1, "distances_Å": {"Ta–Br": 2.631}, "Hirshfeld_charge_e": 0.2, "Hirshfeld_spin": 0.67}], "angles_degrees": {"Br–Ta–Cl": [65, 92, 156], "Cl–Ta–Cl": [91, 101, 110, 122, 123]}, "zero_point_energy_eV": 0.173, "harmonic_wavenumbers_cm⁻¹": "24 75 114 124 144 145 175 218 382 450 464 471", "atoms_Å": "Ta 0.000 0.000 0.000; Cl -0.695 1.894 0.902; Cl -0.687 -1.473 1.515; Cl 2.198 -0.762 0.204; Cl -1.260 -0.540 -1.732; Br 1.738 1.260 -1.522"}}, {"species": "TaCl4Br⁻", "spin": "doublet", "⟨S²⟩_in_ωB97M-V": 0.75, "starts_relaxed": {"by the learned potential": 21, "by DFT": 9}, "in_ωB97X-D3(BJ)": {"parts": [{"part": "Ta", "count": 1, "Hirshfeld_charge_e": 0.39, "Hirshfeld_spin": 0.78}, {"part": "Cl", "count": 2, "distances_Å": {"Ta–Cl": 2.403}, "Hirshfeld_charge_e": -0.34, "Hirshfeld_spin": 0.07}, {"part": "Cl", "count": 2, "distances_Å": {"Ta–Cl": 2.324}, "Hirshfeld_charge_e": -0.23, "Hirshfeld_spin": 0.01}, {"part": "Br", "count": 1, "distances_Å": {"Ta–Br": 2.482}, "Hirshfeld_charge_e": -0.26, "Hirshfeld_spin": 0.06}], "angles_degrees": {"Br–Ta–Cl": [90, 117], "Cl–Ta–Cl": [90, 127, 180]}, "zero_point_energy_eV": 0.147, "harmonic_wavenumbers_cm⁻¹": "47 69 103 107 131 149 154 251 306 318 361 373", "atoms_Å": "Ta 0.000 0.000 0.000; Cl 1.522 1.858 -0.064; Cl 1.256 -0.972 1.697; Cl -1.520 -1.860 0.060; Cl 0.287 -0.310 -2.285; Br -1.837 1.517 0.696"}}], "notes_on_the_results": {"doubts": ["The singlet of TaCl3Br⁻ lies too close to its triplet to be sure of its spin.", "The singlet of TaCl4⁻ lies too close to its triplet to be sure of its spin."]}, "run_times": ["ωB97X-D3(BJ) relaxations of a neutral species, with its vibrations, and its single points in four functionals and with spin–orbit coupling, and its ions at that structure, its Hartree–Fock orbitals and its dipole in small fields, in PySCF, 3 runs (5 to 6 atoms): 772 to 808 s each on 8 vCPUs (AMD EPYC).", "CCSD(T) in a quadruple-zeta basis, in PySCF, 6 runs (6 atoms): 638 to 5,749 s each on 32 vCPUs (AMD EPYC, Intel Xeon).", "search over the ions' shapes, conformers and spins, with the learned potential OrbMol-v2, 3 runs (5 to 6 atoms): 24 to 33 s each on 4 vCPUs (AMD EPYC).", "ωB97X-D3(BJ) relaxations of a cation, with its vibrations, and its single points in four functionals and with spin–orbit coupling, in PySCF, 3 runs (5 to 6 atoms): 286 to 1,573 s each on 8 vCPUs (AMD EPYC).", "ωB97X-D3(BJ) relaxations of an anion, with its vibrations, and its single points in four functionals and with spin–orbit coupling, in PySCF, 3 runs (5 to 6 atoms): 1,284 to 2,024 s each on 8 vCPUs (AMD EPYC).", "CCSD(T) in a quadruple-zeta basis, in PySCF, 12 runs (5 atoms): 297 to 4,240 s each on 16 vCPUs (AMD EPYC, Intel Xeon).", "ωB97X-D3(BJ) relaxations of a neutral species, with its vibrations, and its single points in four functionals and with spin–orbit coupling, and its ions at that structure, its Hartree–Fock orbitals and its dipole in small fields, in PySCF, 2 runs (1 atoms): 18 to 20 s each on 4 vCPUs (AMD EPYC).", "CCSD(T) in a quadruple-zeta basis, in PySCF, 6 runs (1 atoms): 6 to 16 s each on 4 vCPUs (AMD EPYC).", "ωB97X-D3(BJ) relaxations of a cation, with its vibrations, and its single points in four functionals and with spin–orbit coupling, in PySCF, 2 runs (1 atoms): 14 to 17 s each on 4 vCPUs (AMD EPYC).", "ωB97X-D3(BJ) relaxations of an anion, with its vibrations, and its single points in four functionals and with spin–orbit coupling, in PySCF, 2 runs (1 atoms): 13 to 22 s each on 4 vCPUs (AMD EPYC)."]}